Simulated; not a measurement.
{"formula": "LiZnPS4", "space_group": "I-4", "property": "band gap", "method": {"name": "HSE06, without phonons or spin–orbit coupling, but for the values that name the coupling", "program": "dft", "known_error": "In our tests on 150 semiconductors to which it gave 1 to 4 eV, HSE06 missed the measured gap by 0.3 eV on average, and was up to about 1 eV too narrow in ionic ones."}, "notes": ["Coordinates of k are in the reciprocal axes of the conventional cell."], "values": {"band_gap_eV": 3.85, "gap_type": "indirect", "valence_top_at": "zone-boundary point k = (0.5, 0.5, 0)", "conduction_bottom_at": "zone-boundary point k = (0, 0, 1)", "least_direct_gap_eV": 4.3, "least_direct_gap_at": "zone-boundary point k = (0.5, 0.5, 0)", "band_gap_with_spin_orbit_eV": 3.85}, "structure": {"cell": {"a": 5.772, "c": 8.973}, "sites": [["Li", "2a", 0, 0, 0], ["Zn", "2b", 0, 0, 0.5], ["P", "2c", 0, 0.5, 0.25], ["S", "8g", 0.2095, 0.2764, 0.3659]], "relaxed_in": "r²SCAN", "starting_structure": "a measured one from the Crystallography Open Database"}, "measured": ["The measured optical gap is 3.38 eV, at an unstated temperature, taken here to be of the form with space group I-4 (quoted by Zhou et al., Inorganic Chemistry Frontiers, 2022).", "A measured optical gap includes the effect of vibrations, which usually narrow it, by as much as 1 eV in the widest gaps. The exciton's binding lowers it too, and only some calculations include that. It can lie above a calculated one where the gap is indirect or forbidden, or where it is read from a Tauc plot, which depends on the kind of transition that is assumed."], "ground_state": {"method": "r²SCAN", "program": "dft", "energy_above_hull_meV_per_atom": 0, "band_gap_eV": 3.08, "magnetic_order": "none"}, "notes_on_the_results": {"notes": ["Spin–orbit coupling doesn't change the gap in r²SCAN on this structure, and so is taken not to change HSE06's."]}, "run_times": {"this_property": ["HSE06 single point with band energies (7 atoms, 4×4×4 k-mesh, bands at 2 k-points): 13 s on 16 vCPUs (AMD EPYC).", "r²SCAN+SOC single point with band energies (7 atoms, 4×4×4 k-mesh, with a search for the band edges over many further k-points): 11 s on 16 vCPUs (AMD EPYC).", "Together these used 6.4 vCPU-minutes.", "Of these, the runs added for a study of the band edges with spin–orbit coupling (methods run: r²SCAN+SOC) used 2.9 vCPU-minutes.", "A calculation may also rest on runs that weren't added for it."]}}